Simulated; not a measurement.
{"material": "amorphous SiO₂/largely crystalline HfO₂ with an oxide layer of 75% Th and 25% Mo", "family": "dipole layers between amorphous silica and largely crystalline hafnia", "design": {"dopant": "Mo", "codopant": "Th", "share": 75}, "added_cations_1e14_per_cm2": {"Mo": 1.81, "Th": 5.44}, "method": "Learned potentials made this structure. NEP89 quenched the two films, and PET-MAD relaxed them, and then, with every mass set to 25 u, melted the middle of the stack at 5000 K, held it at 3200 K for 4.5 ps, cooled it to 1400 K in 9 ps and then to 100 K, and relaxed it. r²SCAN at 500 eV (PAW, Γ point, dipole correction) then relaxed it for up to 12 steps, towards 0.12 eV/Å. Atoms tagged 0 stayed where the potentials put them, and those tagged 2 moved as one body. The undoped stacks' and crystalline oxides' values were calculated beforehand in the DFT code, with the same PAW files. A threshold shift is the vacuum step of a blank, which is the same stack with a layer of HfO₂, less this stack's.", "check_against_measurements": "This method missed its check: for six elements, differences between mean shifts were 0.32 V off, where 0.25 was allowed and predicting no change gives 0.44. That supports a large change's direction, and not its size. The other quantities are unchecked. No measured shift was compared for Mo. No measured shift was compared for Th.", "limits": "There is no silicon channel, gate metal or fixed charge, and the layer was put at the interface by hand. The potentials have no explicit long-range electrostatics. PET-MAD's energies favour large dipoles more than r²SCAN's do, so it probably exaggerates differences between layers. The slab's free faces can set its gap. The melt's height is fixed by an assumed volume for each oxide, which the added thickness mostly repeats.", "note": "This is one small glass. Its step scatters from glass to glass by 0.6 to 1.2 V, depending on the layer, so only the mean of many is a prediction. A state's shares are as the DFT code divides it among the atoms, and another division would give other shares.", "zero_of_the_shifts": "The blank only adds HfO₂ to HfO₂, which should shift nothing, yet its vacuum step lies 0.26 ± 0.05 V from that of the stack with no layer, for an unknown cause. So the zero of these shifts is unsure by about that much, and those from the blank were mostly more negative than the measured ones.", "threshold_shift_of_all_cells_V": {"mean": -0.302, "standard_error": 0.068, "cells": 125, "mean_from_the_stack_with_no_layer": -0.033}, "r2SCAN": {"vacuum_step_hafnia_less_silica_eV": -0.601, "slab_gap_eV": 1.949, "highest_filled_state_shares": {"Si": 0.0, "O": 0.96, "Hf": 0.04, "Mo": 0.0, "Th": 0.0}, "lowest_empty_state_shares": {"Si": 0.0, "O": 0.38, "Hf": 0.03, "Mo": 0.57, "Th": 0.02}, "threshold_shift_V": -1.015, "largest_force_left_eV_per_angstrom": 0.032, "dopants": {"Mo": {"effective_coordination_number": 4.61, "oxygen_bond_angstrom": 1.824, "share_of_its_oxygens_on_Si": 0.1, "share_of_its_oxygens_on_Hf": 0.6}, "Th": {"effective_coordination_number": 5.76, "oxygen_bond_angstrom": 2.334, "share_of_its_oxygens_on_Si": 0.29, "share_of_its_oxygens_on_Hf": 0.64}}, "Si_O_Si_bridges": 44, "oxygens_on_one_Si": 8, "O_O_bonds": 0}, "structure_from_the_learned_potentials": {"cell_angstrom": [10.5, 10.5, 30.0], "elements": "Si O Si O O O O O O Si O O O O Si Si O Si O Si O O O O Si O Si Si O O Si O O Si Si Si O O O Si O Si O O O Si Si Si Si O O O O O O O O O O O Si Si O O Si O O Si O O O O Hf O O O O O O O O O O O Hf Hf Hf O Hf O O O O O Hf Hf O O Hf O Hf O O O Hf O O O O Hf Hf O O Hf O O O O Hf Hf O O Hf Hf O O Hf O O Hf O O O Hf Hf O O O Hf O Hf O Hf O O O Mo Th O O O O O Mo O O Th Th Th Th O O O O O O O O Th O", "tags": "11101010110010101110000110000110000010011010110111100110111000100001110011112122211211121222111221212222121122212221211121121112211112211221222211111111111111111111111111", "positions_angstrom": [[5.006, 9.953, 12.79], [10.325, 1.019, 10.341], [3.834, 7.536, 14.15], [9.895, 1.526, 6.172], [3.501, 2.709, 12.569], [2.95, 8.216, 5.45], [4.34, 8.474, 12.924], [3.954, 6.67, 8.874], [8.826, 2.33, 12.226], [10.032, 1.187, 11.946], [7.539, 0.433, 5.403], [5.524, 9.154, 5.375], [1.4, 7.744, 11.935], [8.316, 4.594, 7.815], [6.801, 8.888, 10.9], [4.426, 3.384, 8.698], [1.35, 4.112, 12.43], [7.245, 4.433, 8.982], [1.97, 2.459, 10.391], [0.412, 2.685, 6.715], [1.203, 8.597, 7.361], [1.874, 0.763, 8.339], [1.94, 2.366, 6.298], [7.378, 5.813, 9.794], [8.019, 6.058, 11.268], [10.326, 4.081, 6.15], [7.068, 9.426, 5.845], [8.041, 10.284, 8.444], [0.317, 2.795, 8.344], [5.457, 8.546, 10.052], [1.964, 2.73, 11.998], [9.375, 7.399, 7.395], [2.1, 6.208, 6.944], [9.219, 7.242, 5.778], [4.06, 9.236, 6.104], [2.875, 1.327, 7.149], [9.581, 5.969, 11.531], [3.12, 4.274, 8.369], [8.546, 5.795, 5.453], [7.527, 3.222, 11.677], [6.512, 9.744, 12.247], [1.636, 7.568, 6.171], [7.505, 7.576, 11.524], [5.764, 4.244, 8.344], [7.593, 3.235, 10.052], [4.713, 2.106, 11.645], [8.265, 1.59, 6.28], [4.16, 8.245, 9.126], [1.514, 7.715, 10.338], [4.641, 2.846, 10.215], [7.697, 9.9, 9.972], [0.289, 7.352, 5.245], [3.415, 0.221, 6.105], [10.336, 1.494, 15.262], [2.786, 8.659, 9.901], [9.588, 9.929, 8.109], [7.426, 4.773, 12.169], [4.4, 0.505, 11.679], [9.476, 0.065, 12.989], [7.849, 1.303, 7.859], [10.303, 8.498, 8.158], [2.657, 5.803, 8.419], [1.641, 6.205, 9.64], [7.112, 9.356, 7.477], [8.732, 4.411, 6.271], [4.313, 8.902, 7.656], [8.168, 8.371, 5.244], [0.974, 1.704, 9.355], [0.987, 1.563, 12.594], [0.109, 8.245, 9.714], [4.19, 2.051, 7.795], [7.878, 3.098, 5.779], [4.467, 10.149, 19.413], [2.893, 2.627, 16.318], [7.765, 1.41, 20.249], [9.949, 6.38, 18.706], [0.75, 4.32, 24.756], [6.337, 9.304, 19.796], [4.251, 4.321, 24.756], [0.751, 9.57, 24.756], [9.503, 1.911, 22.746], [2.476, 0.526, 19.012], [3.038, 6.764, 16.888], [7.751, 9.569, 24.755], [10.059, 6.09, 16.498], [8.534, 1.319, 14.561], [6.192, 6.784, 16.897], [4.252, 9.569, 24.756], [2.44, 7.188, 20.6], [6.002, 9.887, 22.936], [6.0, 1.914, 22.746], [9.502, 9.886, 22.935], [5.669, 6.67, 18.859], [1.116, 5.309, 15.4], [4.487, 4.857, 19.304], [2.5, 8.419, 24.327], [4.248, 7.129, 24.694], [4.042, 9.336, 17.36], [9.502, 3.17, 24.328], [5.093, 4.806, 17.269], [4.252, 5.754, 23.226], [7.753, 4.32, 24.756], [7.754, 7.128, 24.696], [4.253, 1.88, 24.703], [9.565, 7.276, 20.538], [2.501, 4.638, 22.938], [4.01, 8.458, 20.501], [0.806, 8.385, 20.966], [9.502, 4.634, 22.934], [6.002, 3.169, 24.329], [9.502, 8.418, 24.327], [7.722, 6.593, 20.968], [0.751, 7.128, 24.7], [4.253, 0.507, 23.23], [2.496, 7.165, 22.742], [4.324, 5.991, 21.055], [0.752, 1.879, 24.702], [9.258, 3.941, 20.19], [7.018, 3.614, 16.126], [0.631, 9.924, 19.616], [2.503, 1.917, 22.748], [1.674, 10.165, 16.422], [0.57, 4.715, 19.321], [2.501, 3.171, 24.331], [0.86, 0.655, 21.104], [0.679, 5.869, 21.065], [2.538, 1.87, 20.612], [6.003, 4.637, 22.938], [6.002, 7.162, 22.744], [5.925, 7.527, 20.65], [9.212, 9.013, 19.594], [2.497, 5.591, 19.204], [10.033, 0.564, 18.284], [7.753, 0.504, 23.229], [0.751, 5.756, 23.226], [7.781, 5.594, 16.492], [5.588, 0.826, 18.165], [7.752, 1.878, 24.698], [0.753, 0.506, 23.229], [0.544, 7.887, 16.699], [7.754, 5.753, 23.227], [9.505, 7.162, 22.744], [6.001, 8.419, 24.326], [2.503, 9.89, 22.939], [3.821, 3.143, 19.814], [8.298, 3.317, 14.75], [2.454, 8.424, 17.002], [0.889, 1.975, 17.177], [0.05, 4.221, 17.415], [7.011, 1.426, 15.993], [6.214, 2.408, 12.224], [4.976, 0.133, 14.241], [4.152, 0.668, 21.066], [7.803, 3.073, 19.698], [2.651, 8.392, 14.913], [7.126, 8.437, 17.152], [0.636, 6.022, 13.124], [0.129, 9.318, 14.852], [4.654, 1.108, 16.129], [3.432, 4.726, 15.532], [9.758, 7.105, 14.682], [8.787, 10.024, 15.664], [5.02, 7.001, 15.205], [7.878, 2.935, 17.915], [6.37, 4.044, 20.014], [1.196, 2.848, 19.39], [1.978, 8.409, 18.814], [3.188, 6.114, 13.683], [7.798, 10.279, 18.08], [5.257, 3.258, 15.226]]}, "structure_after_r2SCAN": {"cell_angstrom": [10.5, 10.5, 30.0], "elements": "Si O Si O O O O O O Si O O O O Si Si O Si O Si O O O O Si O Si Si O O Si O O Si Si Si O O O Si O Si O O O Si Si Si Si O O O O O O O O O O O Si Si O O Si O O Si O O O O Hf O O O O O O O O O O O Hf Hf Hf O Hf O O O O O Hf Hf O O Hf O Hf O O O Hf O O O O Hf Hf O O Hf O O O O Hf Hf O O Hf Hf O O Hf O O Hf O O O Hf Hf O O O Hf O Hf O Hf O O O Mo Th O O O O O Mo O O Th Th Th Th O O O O O O O O Th O", "tags": "11101010110010101110000110000110000010011010110111100110111000100001110011112122211211121222111221212222121122212221211121121112211112211221222211111111111111111111111111", "positions_angstrom": [[4.912, 10.041, 12.673], [10.272, 1.093, 10.313], [3.553, 7.811, 14.023], [9.895, 1.526, 6.172], [3.476, 2.646, 12.583], [2.95, 8.216, 5.45], [4.118, 8.635, 12.748], [3.954, 6.67, 8.874], [8.82, 2.558, 12.192], [9.942, 1.33, 11.895], [7.539, 0.433, 5.403], [5.524, 9.154, 5.375], [1.283, 7.781, 11.912], [8.316, 4.594, 7.815], [6.774, 8.937, 10.886], [4.426, 3.384, 8.698], [1.387, 4.131, 12.534], [7.224, 4.491, 8.959], [1.943, 2.491, 10.413], [0.412, 2.685, 6.715], [1.203, 8.597, 7.361], [1.874, 0.763, 8.339], [1.94, 2.366, 6.298], [7.283, 5.909, 9.708], [7.936, 6.119, 11.177], [10.326, 4.081, 6.15], [7.068, 9.426, 5.845], [8.041, 10.284, 8.444], [0.317, 2.795, 8.344], [5.442, 8.561, 10.04], [1.936, 2.745, 12.028], [9.375, 7.399, 7.395], [2.1, 6.208, 6.944], [9.219, 7.242, 5.778], [4.06, 9.236, 6.104], [2.875, 1.327, 7.149], [9.492, 5.874, 11.361], [3.12, 4.274, 8.369], [8.546, 5.795, 5.453], [7.459, 3.36, 11.658], [6.441, 9.752, 12.245], [1.636, 7.568, 6.171], [7.533, 7.65, 11.487], [5.764, 4.244, 8.344], [7.564, 3.318, 10.046], [4.701, 2.152, 11.62], [8.265, 1.59, 6.28], [4.147, 8.246, 9.124], [1.491, 7.723, 10.328], [4.622, 2.952, 10.237], [7.67, 9.953, 9.973], [0.289, 7.352, 5.245], [3.415, 0.221, 6.105], [10.038, 1.946, 15.059], [2.766, 8.657, 9.89], [9.588, 9.929, 8.109], [7.248, 4.907, 12.099], [4.42, 0.562, 11.484], [9.245, 0.239, 12.86], [7.849, 1.303, 7.859], [10.303, 8.498, 8.158], [2.657, 5.803, 8.419], [1.639, 6.212, 9.638], [7.112, 9.356, 7.477], [8.732, 4.411, 6.271], [4.313, 8.902, 7.656], [8.168, 8.371, 5.244], [0.976, 1.722, 9.356], [0.913, 1.582, 12.578], [0.085, 8.244, 9.705], [4.19, 2.051, 7.795], [7.878, 3.098, 5.779], [4.141, 10.673, 19.237], [2.603, 2.932, 16.129], [7.4, 1.878, 20.204], [9.586, 6.827, 18.51], [0.38, 4.934, 24.558], [5.995, 9.811, 19.597], [3.881, 4.935, 24.558], [0.381, 10.184, 24.558], [9.133, 2.525, 22.549], [2.122, 0.975, 18.847], [2.764, 7.179, 16.768], [7.381, 10.182, 24.558], [9.725, 6.418, 16.349], [8.265, 1.626, 14.404], [5.926, 7.168, 16.746], [3.882, 10.183, 24.558], [2.086, 7.683, 20.395], [5.632, 10.5, 22.738], [5.63, 2.527, 22.549], [9.132, 10.5, 22.738], [5.363, 7.13, 18.687], [0.849, 5.541, 15.302], [4.167, 5.334, 19.16], [2.13, 9.033, 24.129], [3.878, 7.743, 24.496], [3.699, 9.772, 17.206], [9.132, 3.783, 24.131], [4.823, 5.214, 17.144], [3.882, 6.368, 23.028], [7.384, 4.934, 24.559], [7.384, 7.741, 24.499], [3.883, 2.493, 24.505], [9.206, 7.778, 20.334], [2.131, 5.252, 22.74], [3.639, 8.971, 20.257], [0.451, 8.897, 20.774], [9.132, 5.247, 22.736], [5.632, 3.783, 24.132], [9.132, 9.032, 24.129], [7.365, 7.121, 20.786], [0.382, 7.741, 24.502], [3.883, 1.121, 23.033], [2.126, 7.779, 22.544], [3.967, 6.529, 20.865], [0.382, 2.492, 24.504], [8.911, 4.39, 20.023], [6.745, 3.961, 15.973], [0.292, 10.426, 19.455], [2.133, 2.53, 22.55], [1.327, 10.504, 16.195], [0.208, 5.176, 19.175], [2.132, 3.785, 24.133], [0.487, 1.205, 20.904], [0.31, 6.392, 20.868], [2.189, 2.372, 20.421], [5.633, 5.25, 22.74], [5.632, 7.776, 22.546], [5.567, 8.05, 20.449], [8.877, 9.49, 19.365], [2.148, 6.032, 19.047], [9.701, 1.056, 18.1], [7.383, 1.118, 23.031], [0.381, 6.37, 23.028], [7.513, 5.957, 16.322], [5.241, 1.288, 17.926], [7.382, 2.491, 24.5], [0.383, 1.12, 23.032], [0.27, 8.185, 16.494], [7.384, 6.367, 23.029], [9.135, 7.776, 22.546], [5.632, 9.033, 24.128], [2.133, 10.504, 22.741], [3.48, 3.609, 19.569], [7.992, 3.65, 14.576], [2.15, 8.832, 16.842], [0.558, 2.418, 16.979], [-0.353, 4.615, 17.288], [6.741, 1.767, 15.82], [6.205, 2.457, 12.229], [4.842, 0.281, 14.086], [3.818, 1.208, 20.876], [7.447, 3.51, 19.58], [2.391, 8.728, 14.734], [6.799, 8.854, 16.966], [0.446, 6.052, 13.041], [-0.155, 9.535, 14.65], [4.37, 1.44, 15.875], [3.162, 5.058, 15.483], [9.556, 7.341, 14.448], [8.557, 10.386, 15.528], [4.748, 7.346, 15.079], [7.526, 3.279, 17.798], [6.027, 4.512, 19.875], [0.877, 3.332, 19.181], [1.603, 8.853, 18.611], [2.928, 6.361, 13.617], [7.497, 10.722, 17.868], [4.979, 3.616, 15.096]]}, "run_times": ["melt and quench of 2 cells with the learned potential PET-MAD, 64 runs (170 atoms): 2,316 to 6,025 s each on 4 vCPUs (AMD EPYC, Intel Xeon).", "r²SCAN relaxation, 127 runs (170 atoms): 137 to 1,621 s each on 16 vCPUs (AMD EPYC, Intel Xeon).", "HSE06 single point, 4 runs (170 atoms): 528 to 2,302 s each on 16 vCPUs (AMD EPYC, Intel Xeon)."]}